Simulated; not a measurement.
{"formula": "C6H8BrN", "space_group": "Pnma", "property": "refractive index and optical absorption", "method": {"name": "r²SCAN+rVV10 by independent particles, moved to HSE06's gap, without excitons, local fields, phonons or spin–orbit coupling", "program": "dft", "known_error": "In our tests on three crystals of molecules or rare-gas atoms the refractive index was 6 to 9% too high, partly because their relaxed cells are denser than the measured ones."}, "notes": ["Local fields, which are strong in a molecule or a molecular ion, would lower the index most along its bonds, and can halve the birefringence.", "The onsets rest on HSE06's gap, which is too narrow in such crystals, and leave out excitons, which lower a real edge and so take back much of that error, or reverse it. In our two tests, that gap lay 0.3 and 0.4 eV above the measured edge of absorption.", "Coordinates of k are in the reciprocal axes of the conventional cell.", "The remaining notes are on the crystal's structure and ground state.", "In a crystal of molecules, the gap in r²SCAN+rVV10 was typically 35 to 45% narrower than by G₀W₀ in our tests."], "caution": "Some of these results are doubtful; see the notes after them.", "structure": {"cell": {"a": 12.748, "b": 6.211, "c": 8.278}, "sites": [["C", "4c", 0.0213, 0.25, 0.0124], ["C", "4c", 0.0737, 0.25, 0.7356], ["C", "4c", 0.1002, 0.25, 0.8989], ["C", "4c", 0.3933, 0.25, 0.6925], ["C", "4c", 0.4358, 0.25, 0.986], ["C", "4c", 0.469, 0.25, 0.8133], ["H", "4c", 0.0358, 0.25, 0.1414], ["H", "4c", 0.1344, 0.25, 0.6434], ["H", "4c", 0.1808, 0.25, 0.94], ["H", "4c", 0.3101, 0.25, 0.7168], ["H", "4c", 0.3599, 0.25, 0.4514], ["H", "4c", 0.5038, 0.25, 0.066], ["H", "8d", 0.1129, 0.6091, 0.5113], ["N", "4c", 0.4211, 0.25, 0.537], ["Br", "4c", 0.222, 0.25, 0.3115]], "relaxed_in": "r²SCAN+rVV10", "starting_structure": "a measured one from the Crystallography Open Database"}, "values": {"refractive_index_at_long_wavelengths": 1.78, "electronic_permittivity": 3.15, "refractive_index_at_589_nm": 1.83, "refractive_index_at_589_nm_by_polarisation": {"along a": 1.92, "along b": 1.64, "along c": 1.9}, "birefringence_at_long_wavelengths": 0.257, "birefringence_at_589_nm": 0.284, "abbe_number": 20, "onset_of_direct_absorption_at_1_per_μm_eV": 3.85, "onset_above_band_gap_eV": 0.0, "onset_of_direct_absorption_at_10_per_μm_eV": 3.93, "direct_absorption_at_589_nm_per_μm": 0, "efficiency_of_an_ideal_solar_cell_0.5_μm_thick_by_direct_absorption_percent": 0.1}, "ground_state": {"method": "r²SCAN+rVV10", "program": "dft", "energy_above_hull_meV_per_atom": 161, "magnetic_order": "none"}, "notes_on_the_results": {"notes": ["Every transition is moved up by 0.82 eV, which makes the least direct gap 3.85 eV, as in HSE06. That is also its band gap.", "The transition across r²SCAN+rVV10's least direct gap, at a point near k = (0, 0, 0.42), is weak: its Kane energy 2|p|²/m is 0.07 eV, as a mean over polarisations (0.14 along a, 0.00 along b and 0.08 along c). Several states lie at each end, and the Kane energy is summed over those at one end. The first transition at that point whose mean Kane energy is 1 eV or more lies 1.51 eV higher. But absorption is strong just above that gap, so the transition across the least direct gap doesn't describe the edge.", "The polarisations' onsets lie close together: their spread, from where one reaches 1 per μm to where all do, is 0.01 eV.", "Up to 11 eV, the mean ε₂, smoothed by 0.1 eV, has 5 peaks, of which the lowest in energy and the most prominent are 1.7 at 4.1 eV, 4.8 at 5.4 eV, 4.0 at 6.2 eV and 2.5 at 7.1 eV.", "Spin–orbit coupling, which is left out, narrows the least direct gap by 0.10 eV, and may move the onsets by as much.", "The remaining notes are on the crystal's structure and ground state.", "Its volume ends 7% smaller than in the measured structure from which it began. The calculation leaves out thermal and zero-point expansion."]}, "run_times": {"this_property": ["HSE06 single point with band energies (64 atoms, 12 k-points, bands at 9 k-points): 35 s on 32 vCPUs (Intel Xeon).", "r²SCAN+rVV10 single point with independent-particle optics (64 atoms, 36 k-points, 18-point k-mesh for the optics, 245 bands, k·p interpolation between the k-points): 46 s on 16 vCPUs (Intel Xeon).", "r²SCAN+rVV10 single point with independent-particle optics (64 atoms, 36 k-points, 1 k-point for the optics, 90 empty bands): 55 s on 16 vCPUs (Intel Xeon).", "Together these used 46 vCPU-minutes."]}}